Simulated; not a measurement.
{"formula": "Sr8Fe8O23", "space_group": "I4/mmm", "property": "plasma frequency and Fermi velocity", "method": {"name": "r²SCAN+U (U = 2.5 eV on Fe)", "program": "The DFT code and BoltzTraP2 26.3.1", "known_error": "In our tests on 28 metals, its plasma frequencies missed the measured ones by 13% in the median and were mostly too high, most of all in the magnets Fe and FeSn, at 1.7 and 2.6 times the measured."}, "notes": ["BoltzTraP2 interpolated the bands from 780 irreducible k-points. The sums over the Fermi surface are at 300 K, without spin–orbit coupling. The plasma frequency is Drude's, unscreened. All electrons are taken to have one mean free path λ, which isn't calculated. Correlations that make electrons heavier are left out.", "These figures depend on the U, and this method can leave a real Mott insulator metallic.", "These are the figures of the magnetic order that is given, and can change much with that order.", "The remaining notes are on the crystal's structure and ground state.", "r²SCAN+U can choose the wrong magnetic order, or give one to a crystal that really has none."], "caution": "The crystal's structure or ground state is in some doubt; see the notes after the results.", "structure": {"cell": {"a": 10.93, "c": 7.701}, "sites": [["Sr", "8i", 0.2516, 0, 0], ["Sr", "8j", 0.2416, 0.5, 0], ["Fe", "4d", 0, 0.5, 0.25], ["Fe", "4e", 0, 0, 0.2453], ["Fe", "8f", 0.25, 0.25, 0.25], ["O", "2a", 0, 0, 0], ["O", "4c", 0, 0.5, 0], ["O", "8h", 0.2382, 0.2382, 0], ["O", "16k", 0.1241, 0.6241, 0.25], ["O", "16m", 0.119, 0.119, 0.2791]], "relaxed_in": "r²SCAN+U (U = 2.5 eV on Fe)", "starting_structure": "a measured one from the Crystallography Open Database"}, "values": {"plasma_frequency_eV": 1.77, "rms_fermi_velocity_1e5_m_per_s": 4.52, "resistivity_times_mean_free_path_1e-16_ohm_m2": 76.1, "lowest_plasma_frequency_eV": 1.43, "highest_plasma_frequency_eV": 2.3, "resistivity_times_mean_free_path_along_best_axis_1e-16_ohm_m2": 53.7, "resistivity_times_mean_free_path_along_worst_axis_1e-16_ohm_m2": 96.1, "spin_polarisation_of_current_percent": 100}, "ground_state": {"method": "r²SCAN+U", "program": "dft", "energy_above_hull_meV_per_atom": 2, "magnetic_order": "ferrimagnetic", "kind_of_order_is_decided_in_this_method": false}, "notes_on_the_results": {"notes": ["The plasma frequency is 1.43 eV in the ab plane and 2.30 along c, with a root mean square of 1.77.", "The resistivity times λ is 96.1 × 10⁻¹⁶ Ω m² in the ab plane and 53.7 along c, with a harmonic mean of 76.1.", "The mean plasma frequency is 1.77 eV for the majority spin and 0.01 eV for the minority spin, which add in squares. In these sums the two spins have 0.07 and 0.00 states per eV and atom. With one relaxation time, the current's spin polarisation is 100%, in favour of the majority spin.", "The remaining notes are on the crystal's structure and ground state.", "The magnetic order is undecided, since the states that were compared may fill their orbitals differently.", "The Fe ions lie on a symmetry axis and, by a rough count from the net moment, may have their d level partly filled, and no run started from a Jahn–Teller distortion that alternates from ion to ion. So r²SCAN+U could have missed a gap that needs such a distortion, or an order of the orbitals or charges.", "In its magnetic order, a distortion shifts atoms by up to 0.02 Å, which is averaged out in the structure that is given.", "The crystal comes out as a metal with its U, which suits insulators: a U favours moments, and an order of charges or orbitals that would open a gap can be missed."]}, "run_times": {"this_property": ["r²SCAN+U single point with band energies, 16 runs (39 atoms, 256 k-points, spin-polarised): from 2.8 min (bands at 27 k-points) to 6.8 min (bands at 160 k-points) on 16 vCPUs (AMD EPYC), summing to 79 min.", "BoltzTraP2, band interpolation and Boltzmann transport, 5 runs (39 atoms): from 3 s (9 bands, 27 irreducible k-points) to 11 s (11 bands, 780 irreducible k-points) on 4 vCPUs (AMD EPYC), summing to 26 s.", "Together these used 21 vCPU-hours."]}}